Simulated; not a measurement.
{"formula": "Na2LaAcTe4", "space_group": "P2/m", "property": "refractive index and optical absorption", "method": {"name": "r²SCAN+rVV10 by independent particles, moved to HSE06's gap, without excitons, local fields, phonons or spin–orbit coupling", "program": "dft", "known_error": "In our tests on 54 crystals with direct gaps over 1.2 eV, it missed the refractive index measured below the gap by 3% on average, while Abbe numbers were about a quarter too high, and absorption near the edge was often only half the measured."}, "notes": ["If p, d or f levels of Te form a band edge, spin–orbit coupling mixes them, which can brighten a weak or forbidden transition, though not one that parity forbids. r²SCAN+rVV10 misplaces the f levels of La, so the transitions from or to them are unreliable.", "The onsets share the error of HSE06's gap. In our tests on 150 semiconductors to which it gave 1 to 4 eV, HSE06 missed the measured gap by 0.3 eV on average, and was up to about 1 eV too narrow in ionic ones.", "The remaining notes are on the crystal's structure and ground state.", "The gap in r²SCAN+rVV10 is typically 20 to 30% too narrow, by our tests.", "With spin–orbit coupling a gap in r²SCAN+rVV10 is usually too narrow, so it needn't be nearer the real one than the gap without."], "caution": "Some of these results are doubtful; see the notes after them.", "values": {"refractive_index_at_long_wavelengths": 2.54, "electronic_permittivity": 6.44, "refractive_index_at_589_nm": 2.84, "refractive_index_at_589_nm_by_polarisation": {"perpendicular to the bc plane": 2.72, "along b": 2.9, "along c": 2.9}, "birefringence_at_long_wavelengths": 0.117, "birefringence_at_589_nm": 0.173, "abbe_number": null, "onset_of_direct_absorption_at_1_per_μm_eV": 2.75, "onset_above_band_gap_eV": 0.65, "onset_of_direct_absorption_at_10_per_μm_eV": 2.82, "direct_absorption_at_589_nm_per_μm": 0, "efficiency_of_an_ideal_solar_cell_0.5_μm_thick_by_direct_absorption_percent": 6.2}, "structure": {"cell": {"a": 7.894, "b": 4.683, "c": 8.115, "beta": 110.03}, "sites": [["Na", "1a", 0, 0, 0], ["Na", "1f", 0, 0.5, 0.5], ["La", "1e", 0.5, 0.5, 0], ["Ac", "1g", 0.5, 0, 0.5], ["Te", "2m", 0.2528, 0, 0.7573], ["Te", "2n", 0.2484, 0.5, 0.2429]], "relaxed_in": "r²SCAN+rVV10", "starting_structure": "a calculated one from the Alexandria database"}, "ground_state": {"method": "r²SCAN+rVV10", "program": "dft", "energy_above_hull_meV_per_atom": 3, "magnetic_order": "none"}, "notes_on_the_results": {"notes": ["Every transition is moved up by 0.27 eV, which makes the least direct gap 2.12 eV, as in HSE06. The band gap in HSE06 is 2.10 eV, and without phonons nothing is absorbed between the two.", "The transition across r²SCAN+rVV10's least direct gap, at Γ, is forbidden or nearly so: its Kane energy 2|p|²/m is under 0.01 eV. The first transition at that point whose mean Kane energy is 1 eV or more lies 0.65 eV higher.", "Direct absorption that is under 1 per μm, but can still matter in a thick piece, begins at the least direct gap of 2.12 eV.", "The polarisations' onsets lie close together: their spread, from where one reaches 1 per μm to where all do, is 0.02 eV.", "Up to 9 eV, the mean ε₂, smoothed by 0.1 eV, has peaks of 9.1 at 3.2 eV and 11 at 5.6 eV.", "The mean index rises by 0.3775 from 656 to 486 nm, for an Abbe number of 4.9, which doesn't count, since the crystal absorbs at or near those wavelengths.", "Sunlight (AM1.5G) offers 12.5 mA/cm² above the band gap of 2.10 eV, of which a film 500 nm thick on a mirror, with no reflection at its front, absorbs 3.8. With only the radiative loss of a perfect absorber with that gap, a film's efficiency would be 6.2%.", "Spin–orbit coupling, which is left out, narrows the least direct gap by 0.25 eV, and may move the onsets by as much. The absorption at 589 nm could then be much stronger."]}, "run_times": {"this_property": ["HSE06 single point with band energies (8 atoms, 45 k-points, bands at 7 k-points): 55 s on 16 vCPUs (Intel Xeon).", "r²SCAN+rVV10 single point with independent-particle optics, 2 runs (8 atoms, 54 k-points): 64 s (1 k-point for the optics, 41 empty bands) and 24 min (73 empty bands, k·p interpolation between the k-points) on 4 vCPUs (Intel Xeon).", "Together these used 1.9 vCPU-hours."]}}